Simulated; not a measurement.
{"formula": "Cr3FeRh4", "space_group": "I4/mmm", "property": "altermagnetism and spin splitting", "method": {"name": "r²SCAN", "program": "dft", "known_error": "Its classing of a given order agreed with a second analysis for all 137 antiferromagnets in our tests, so it is as sure as the calculated order and structure."}, "notes": ["The remaining notes are on the crystal's structure and ground state.", "r²SCAN puts the magnetic metals Cr, Fe and Co too low in energy beside many of their compounds, so one that has been made can seem unstable, most of all where that element is among its competing phases.", "r²SCAN can give a metal moments that are too large, or that the real one lacks, and can choose the wrong order.", "r²SCAN's large moments on Cr made several metals' volumes over 5% too large in our tests."], "values": {"is_altermagnet": false, "largest_spin_moment_within_a_sphere_μB": 3.21}, "structure": {"cell": {"a": 3.842, "c": 14.54}, "sites": [["Cr", "2a", 0, 0, 0], ["Cr", "4e", 0, 0, 0.2519], ["Fe", "2b", 0, 0, 0.5], ["Rh", "8g", 0, 0.5, 0.1231]], "relaxed_in": "r²SCAN", "starting_structure": "a calculated one from the Alexandria database"}, "ground_state": {"method": "r²SCAN", "program": "dft", "energy_above_hull_meV_per_atom": 7, "magnetic_order": "antiferromagnetic"}, "notes_on_the_results": {"notes": ["In the calculated order, spins are opposed in all of the Cr1–Fe pairs at 2.72 Å and in all of the Cr2–Cr2 pairs at 2.72 Å. An element's sites are numbered as they come in the structure. The real crystal's pattern can be another.", "It isn't an altermagnet, since a translation takes one spin's atoms to the other's, which makes the two spins' bands the same at every k-point. None of the orders that were searched is one."]}}